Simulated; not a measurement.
{"formula": "TiBiSb", "space_group": "Ima2", "property": "electric field gradients and quadrupole couplings", "method": {"name": "r²SCAN", "program": "dft", "known_error": "In our tests on 74 crystals, 83 quadrupole couplings of various elements lay typically 10% from the measured ones, and within 25% four times in five, though small ones can be far off."}, "notes": ["The gradients are for atoms at rest. Vzz is the tensor's principal value of largest size. A coupling is the size of eQVzz/h, for the isotope's tabulated quadrupole moment Q (Stone, IAEA, INDC(NDS)-0833, 2021, and for Bi arXiv:2503.19488). The gradients are calculated with harder PAW data than usual, which can change the gradients at elements other than Bi by about a tenth.", "Spin–orbit coupling is left out, which can move the gradients at and beside Bi and Sb. In our tests it moved some heavy elements' by next to nothing, and Bi's in Bi₂Se₃ by over half."], "caution": "Some of these results are doubtful; see the notes after them.", "structure": {"cell": {"a": 5.864, "b": 6.854, "c": 6.849}, "sites": [["Ti", "4a", 0, 0, 0], ["Bi", "4b", 0.25, 0.1512, 0.3502], ["Sb", "4b", 0.25, 0.6579, 0.1588]], "relaxed_in": "r²SCAN", "starting_structure": "a calculated one from the Open Quantum Materials Database"}, "values": {"sites": {"Ti": {"Vzz_1e21_V_per_m2": -2.7, "asymmetry": 0.02, "isotope": "49Ti", "quadrupole_coupling_size_MHz": 16.2, "highest_NQR_line_MHz": 3.46}, "Bi": {"Vzz_1e21_V_per_m2": -52.1, "asymmetry": 0.25, "Vzz_axis": "at 36° to its shortest bond (to Ti)", "isotope": "209Bi", "quadrupole_coupling_size_MHz": 532, "highest_NQR_line_MHz": 88.2}, "Sb": {"Vzz_1e21_V_per_m2": -18.6, "asymmetry": 0.52, "isotope": "121Sb", "quadrupole_coupling_size_MHz": 244, "highest_NQR_line_MHz": 69.8}}}, "ground_state": {"method": "r²SCAN", "program": "dft", "energy_above_hull_meV_per_atom": 102, "magnetic_order": "none"}, "notes_on_the_results": {"notes": ["By Löwdin's projections, Bi's p orbital along the axis of Vzz holds 1.26 electrons, and the two across it 1.04 each on average. These counts move charge from anions to cations, so they compare only between sites with like neighbours, and to about 0.03 electron. In our tests such counts followed large changes of a gradient, but not always those of about 10%.", "At Ti and Sb, a coarser mesh of k-points may change the gradient by up to a quarter, or by 0.04 × 10²¹ V/m² where it is small.", "The remaining notes are on the crystal's structure and ground state.", "Spin–orbit coupling takes the ground state's density of states at the Fermi level from 0.27 to 0.34 per eV per atom."]}, "run_times": {"this_property": ["r²SCAN single point with electric field gradients (6 atoms, 2,916 k-points, 800 eV cutoff): 57 s on 16 vCPUs (AMD EPYC).", "r²SCAN single point with electric field gradients (6 atoms, 11×11×11 k-mesh, 800 eV cutoff): 97 s on 4 vCPUs (AMD EPYC).", "r²SCAN single point (6 atoms, 9×9×9 k-mesh): 33 s on 4 vCPUs (AMD EPYC).", "Together these used 24 vCPU-minutes."]}}